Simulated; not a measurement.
{"formula": "AgAuSbTe3", "space_group": "P2_1/m", "property": "Mössbauer parameters", "of": {"nucleus": "197Au"}, "method": {"name": "r²SCAN+rVV10", "program": "dft", "known_error": "Those of linear gold(I) were 11 to 38% too small, and those of square-planar gold(III) up to 1.9 mm/s off, most of all where the measured one is near zero."}, "notes": ["Spin–orbit coupling is left out, which can move the gradients at and beside Au, Sb and Te. In our tests it moved some heavy elements' by next to nothing, and Bi's in Bi₂Se₃ by over half.", "Where the asymmetry is near 1, the signs and Vzz's axis say little."], "values": {"sites": {"Au": {"isomer_shift_mm_per_s": null, "quadrupole_splitting_mm_per_s": -3.01, "Vzz_1e21_V_per_m2": -25.1, "asymmetry": 0.9, "Vzz_axis": "along b"}}}, "structure": {"cell": {"a": 8.296, "b": 4.359, "c": 9.149, "beta": 94.92}, "sites": [["Ag", "2e", 0.1412, 0.25, 0.161], ["Au", "2e", 0.6015, 0.25, 0.5011], ["Sb", "2e", 0.6437, 0.25, 0.1755], ["Te", "2e", 0.1046, 0.25, 0.8511], ["Te", "2e", 0.2108, 0.25, 0.4679], ["Te", "2e", 0.6196, 0.25, 0.8578]], "relaxed_in": "r²SCAN+rVV10", "starting_structure": "a calculated one from the Alexandria database"}, "ground_state": {"method": "r²SCAN+rVV10", "program": "dft", "energy_above_hull_meV_per_atom": 45, "magnetic_order": "none"}, "notes_on_the_results": {"notes": ["The parameters are for atoms at rest. Velocities are for the γ ray of 77.3 keV. The splitting has the sign of eQVzz, for the ground level's tabulated quadrupole moment Q of +547 mb (Stone, IAEA, INDC(NDS)-0833, 2021).", "At Au the isomer shift comes out as +1.34 mm/s.", "By Löwdin's projections in the DFT code, Au's d orbitals hold 9.66 electrons, and dxy + dx²−y² − (dxz + dyz)/2 − dz² is +0.08, with z along the axis of Vzz. These counts move charge from anions to cations, so they compare only between sites with like neighbours, and to about 0.03 electron. A positive imbalance makes Vzz more positive, but uneven p orbitals, which aren't counted, often outweigh it.", "The isomer shift is against a source in Pt, from the density at the nucleus by a straight line that is fitted to the measured shifts of 12 sites. It misses those by nearly a fifth of their range, so the shift isn't given as a value."]}, "run_times": {"this_property": ["r²SCAN+rVV10 single point with electric field gradients (12 atoms, 560 k-points): 2.6 min on 16 vCPUs (Intel Xeon).", "r²SCAN+rVV10 single point with electric field gradients on a coarser k-mesh as a check (12 atoms, 300 k-points): 2.3 min on 4 vCPUs (Intel Xeon).", "r²SCAN+rVV10 single point (12 atoms, 300 k-points): 19 s on 16 vCPUs (AMD EPYC).", "Together these used 57 vCPU-minutes."]}}